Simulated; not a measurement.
{"formula": "C10H11NO2S", "space_group": "P-1", "property": "refractive index and optical absorption", "method": {"name": "r²SCAN+rVV10 by independent particles, moved to HSE06's gap, without excitons, local fields, phonons or spin–orbit coupling", "program": "dft", "known_error": "In our tests on three crystals of molecules or rare-gas atoms the refractive index was 6 to 9% too high, partly because their relaxed cells are denser than the measured ones."}, "notes": ["Local fields, which are strong in a molecule or a molecular ion, would lower the index most along its bonds, and can halve the birefringence, though they hardly changed a carbonate's.", "The onsets rest on HSE06's gap, which is too narrow in such crystals, and leave out excitons, which lower a real edge and so take back much of that error, or reverse it. In our two tests, that gap lay 0.3 and 0.4 eV above the measured edge of absorption.", "Coordinates of k are in the reciprocal axes of the conventional cell.", "The remaining notes are on the crystal's structure and ground state.", "In a crystal of molecules, the gap in r²SCAN+rVV10 was typically 35 to 45% narrower than by G₀W₀ in our tests."], "structure": {"cell": {"a": 5.707, "b": 7.936, "c": 11.135, "alpha": 72.95, "beta": 86.91, "gamma": 77.58}, "sites": [["C", "2i", 0.0478, 0.4443, 0.3393], ["C", "2i", 0.0763, 0.2231, 0.9436], ["C", "2i", 0.078, 0.1568, 0.3002], ["C", "2i", 0.1402, 0.8581, 0.6395], ["C", "2i", 0.17, 0.3091, 0.2889], ["C", "2i", 0.1673, 0.574, 0.5984], ["C", "2i", 0.2629, 0.7247, 0.5876], ["C", "2i", 0.3259, 0.0208, 0.7851], ["C", "2i", 0.3808, 0.4087, 0.9085], ["C", "2i", 0.4166, 0.1809, 0.8015], ["H", "2i", -0.0177, 0.1594, 0.8926], ["H", "2i", 0.0422, 0.651, 0.0522], ["H", "2i", 0.1148, 0.1364, 0.0395], ["H", "2i", 0.1219, 0.5624, 0.3307], ["H", "2i", 0.1753, 0.0472, 0.2658], ["H", "2i", 0.2625, 0.47, 0.5581], ["H", "2i", 0.2597, 0.5386, 0.8682], ["H", "2i", 0.341, 0.3198, 0.243], ["H", "2i", 0.3907, 0.3804, 1.0102], ["H", "2i", 0.4297, 0.7398, 0.5387], ["H", "2i", 0.4411, 0.588, 0.1307], ["O", "2i", 0.3184, 0.8874, 0.8717], ["O", "2i", 0.4011, 0.7824, 0.2557], ["N", "2i", 0.2947, 0.2654, 0.8804], ["S", "2i", 0.257, 0.0525, 0.6259]], "relaxed_in": "r²SCAN+rVV10", "starting_structure": "a measured one from the Crystallography Open Database"}, "values": {"refractive_index_at_long_wavelengths": 1.77, "electronic_permittivity": 3.14, "refractive_index_at_589_nm": 1.81, "refractive_index_at_589_nm_by_polarisation": {"at 52° from a": 1.65, "at 40° from a": 1.88, "at 26° from b": 1.9}, "birefringence_at_long_wavelengths": 0.225, "birefringence_at_589_nm": 0.248, "abbe_number": 26, "onset_of_direct_absorption_at_1_per_μm_eV": 4.57, "onset_above_band_gap_eV": 0.04, "onset_of_direct_absorption_at_10_per_μm_eV": 4.69, "direct_absorption_at_589_nm_per_μm": 0, "efficiency_of_an_ideal_solar_cell_0.5_μm_thick_by_direct_absorption_percent": 0.0}, "ground_state": {"method": "r²SCAN+rVV10", "program": "dft", "energy_above_hull_meV_per_atom": 202, "magnetic_order": "none"}, "notes_on_the_results": {"notes": ["Every transition is moved up by 0.98 eV, which makes the least direct gap 4.57 eV, as in HSE06. The band gap in HSE06 is 4.53 eV, and without phonons nothing is absorbed between the two.", "The transition across r²SCAN+rVV10's least direct gap, at a point near k = (0.38, 0.41, 0.49), is weak: its Kane energy 2|p|²/m is 0.02 eV, as a mean over polarisations. The first transition at that point whose mean Kane energy is 1 eV or more lies 1.18 eV higher.", "Some polarisation reaches 1 per μm at 4.57 eV, and at 4.84 eV all of them do, a spread of 0.27 eV. The first polarisation lies at 43° from c and the last nearly perpendicular to the ac plane, 82° apart.", "Up to 12 eV, the mean ε₂, smoothed by 0.1 eV, has peaks of 4.3 at 6.1 eV, 1.9 at 8.8 eV and 1.9 at 9.7 eV.", "The remaining notes are on the crystal's structure and ground state.", "Its volume ends 5% smaller than in the measured structure from which it began. The calculation leaves out thermal and zero-point expansion."]}, "run_times": {"this_property": ["HSE06 single point with band energies (50 atoms, 18 k-points, bands at 10 k-points): 29 s on 16 vCPUs (AMD EPYC).", "r²SCAN+rVV10 single point with independent-particle optics (50 atoms, 48 k-points, 24-point k-mesh for the optics, 191 bands, k·p interpolation between the k-points): 25 s on 16 vCPUs (AMD EPYC).", "r²SCAN+rVV10 single point with independent-particle optics (50 atoms, 48 k-points, 1 k-point for the optics, 75 empty bands): 23 s on 16 vCPUs (AMD EPYC).", "Together these used 21 vCPU-minutes."]}}